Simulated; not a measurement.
{"formula": "Pb0.733In0.267Te", "space_group": "Fm-3m", "property": "random alloy", "of": {"alloy": "Pb1-xInxTe", "x": 0.267}, "method": {"name": "r²SCAN+rVV10 on a special quasirandom cell of 60 atoms, at 0 K and without the entropy of mixing", "program": "The DFT code, and icet 4.0 for the arrangement", "known_error": "We have no test on such alloys, and in our tests on eight alloys of two metals, the mixing energy missed the measured or fitted one by 17 meV per atom on average, and by 48 in Cu–Au."}, "notes": ["Pb and In differ by an odd number of valence electrons. The cell has no spin and no defect to compensate that, where a real alloy may trap or compensate its carriers.", "Neither end member was found to have moments, and the cell was calculated without spin.", "The distances are means over each shared site's 6 nearest atoms.", "The formation energy is relative to fcc In, fcc Pb and trigonal Te."], "values": {"mixing_energy_meV_per_atom": 25.7, "interaction_parameter_eV_per_shared_site": 0.263, "formation_energy_eV_per_atom": -0.437, "density_g_per_cm3": 7.81, "volume_Å3_per_atom": 32.97, "volume_above_vegards_law_percent": 0.1, "mean_nearest_neighbour_distances_Å": {"Pb–Te": 3.23, "In–Te": 3.15}}, "structure": {"cell": {"a": 6.413}, "sites": [[{"Pb": 0.733, "In": 0.267}, "4a", 0, 0, 0], ["Te", "4b", 0.5, 0.5, 0.5]], "relaxed_in": "r²SCAN+rVV10", "starting_structure": "one between the relaxed PbTe and InTe, both begun in the structure of PbTe, which is a measured one from the Crystallography Open Database"}, "ground_state": {"method": "r²SCAN+rVV10", "program": "dft", "energy_above_hull_meV_per_atom": 38}, "notes_on_the_results": {"notes": ["The cell has no gap in r²SCAN+rVV10, so HSE06 wasn't run.", "Among measured and predicted phases the hull is of PbTe (Fm-3m) and InTe (R3m), and lies 12 meV per atom below the end members in this structure, from which the mixing energy is taken.", "The mixing energy takes the end members on their usual meshes, and would be 26.3 meV per atom with them on the cell's own k-points. In our tests on small cells of metals, the k-points left errors of up to 4 meV per atom in the mixing energy.", "The structure is the supercell's average, in PbTe's symmetry, and the atoms lie up to 0.16 Å from its sites. A learned potential took the relaxation's first steps, and DFT finished it."]}, "run_times": {"this_property": ["r²SCAN+rVV10 single point, 3 runs (2 atoms): from 5 s (5×5×5 k-mesh, spin-polarised) to 10 s (8×8×8 k-mesh) on 4 vCPUs (Intel Xeon), summing to 20 s.", "r²SCAN+rVV10 single point (2 atoms, 1,800 k-points): 16 s on 16 vCPUs (AMD EPYC).", "r²SCAN+rVV10 relaxation (2 atoms, 5×5×5 k-mesh, 5 steps): 11 s on 4 vCPUs (Intel Xeon).", "r²SCAN+rVV10 single point with band energies, 2 runs (2 atoms, 5×5×5 k-mesh): 6 s (bands at 13 k-points) and 7 s (bands at 47 k-points) on 4 vCPUs (Intel Xeon).", "r²SCAN+rVV10+SOC single point with band energies, 2 runs (2 atoms, 5×5×5 k-mesh): 5 s (with a search for the band edges over many further k-points) and 10 s (bands at 9 k-points) on 4 vCPUs (Intel Xeon).", "The learned potential PET-MAD, first guess at the structure, which DFT may not use (2 atoms): 11 s on 4 vCPUs (AMD EPYC).", "r²SCAN+rVV10 single point, 4 runs (2 atoms): from 5 s (5×5×5 k-mesh, spin-polarised) to 41 s (1,800 k-points) on 4 vCPUs (Intel Xeon), summing to 57 s.", "r²SCAN+rVV10 single point (60 atoms, 60 k-points): 5.1 min on 16 vCPUs (Intel Xeon).", "r²SCAN+rVV10 relaxation, 3 runs (2 atoms): from 13 s to 14 s (both of those: 12×12×12 k-mesh, spin-polarised, 5 steps) on 4 vCPUs (Intel Xeon), summing to 40 s.", "r²SCAN+rVV10 relaxation (60 atoms, 3×3×3 k-mesh, 5 steps): 5.7 min on 16 vCPUs (Intel Xeon).", "r²SCAN+rVV10 single point with band energies (2 atoms, 9×9×9 k-mesh, bands at 132 k-points): 7 s on 4 vCPUs (Intel Xeon).", "The learned potential PET-MAD, relaxations of the shaken end members, with the choice of their supercell (60 atoms): 27 s on 4 vCPUs (Intel Xeon).", "icet and the learned potential PET-MAD, search for a special quasirandom structure, and its relaxation to start DFT from (60 atoms): 29 s on 4 vCPUs (AMD EPYC).", "Together these used 3.2 vCPU-hours.", "Of these, the runs added for a random alloy's supercell (methods run: r²SCAN+rVV10, a learned potential) used 3.2 vCPU-hours.", "A calculation may also rest on runs that weren't added for it.", "Its runs, timed or not, include those on its pure end members."]}}